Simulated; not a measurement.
{"formula": "RhTe", "space_group": "P6_3/mmc", "property": "dilute substitutional solute", "of": {"solute": "S"}, "method": {"name": "r²SCAN supercell, relaxed in a fixed cell and corrected for its strain", "program": "dft", "known_error": "In pure non-magnetic metals, plain r²SCAN missed 22 measured heats of solution by 0.13 eV on average and up to 0.5, 32 changes of volume by 0.6 Å³ and up to 3.8, with transition metals' the worst, and 18 bindings with a vacancy by 0.07 eV and up to 0.2, and all three heats at saturation were 0.3 to 0.7 eV too high; no compound was checked."}, "notes": ["One atom of S took the place of one of Te or Rh in a supercell of 48 atoms that repeats every 9.9 Å, and the atoms were relaxed in the fixed cell. Each of two unlike sites was calculated.", "The values leave out spin–orbit coupling.", "The remaining notes are on the crystal's structure and ground state.", "A real form can lie above another if it is made at high pressure or temperature. DFT can also misrank two forms, as r²SCAN puts rutile above anatase, and hcp Co above bcc."], "structure": {"cell": {"a": 4.021, "c": 5.708}, "sites": [["Rh", "2a", 0, 0, 0], ["Te", "2c", "1/3", "2/3", 0.25]], "relaxed_in": "r²SCAN", "starting_structure": "a measured one from the Crystallography Open Database"}, "values": {"replaces": "Te", "heat_of_solution_from_its_element_eV": -0.19, "chemical_potential_of_the_replaced_atom_for_that_heat_from_its_element_eV": -0.73, "heat_of_solution_at_saturation_eV": 0.97, "change_of_volume_Å3_per_solute_atom": -6.9}, "ground_state": {"method": "r²SCAN", "program": "dft", "energy_above_hull_meV_per_atom": 54, "magnetic_order": "none"}, "notes_on_the_results": {"notes": ["Its heat of solution on Te is −0.19 eV, counted from orthorhombic S₈ (space group Fddd), so dissolving it gives off heat. By these energies the host lies above a mixture of other phases, and so can't grow in equilibrium. The conditions that those would set stand in for its growth, with a chemical potential, counted from the element at 0 K, of −0.73 eV for Te. The heat would be 1.82 eV on Rh. At saturation the heat on Te is 0.97 eV, with chemical potentials, counted from the elements at 0 K, of −1.15 eV for S and −0.73 eV for Te, in equilibrium with solid Rh₃Te₂ from Alexandria, solid Rh₃Te₄ from the Materials Project and solid Rh₁₇S₁₅ from the Materials Project. That heat depends on how stable solid Rh₃Te₂ really is, for which only a predicted structure was used. The higher the heat at saturation, the less dissolves. The host lies 35 meV per atom above its competing phases of other formulas, and is taken as level with them for the chemical potentials, which is a convention: setting them by the host and some of those phases could move a heat by many times that much.", "With the S on Te, relaxing moves the nearest atoms: 6 Rh by between 0.19 Å inwards and 0.10 Å outwards. The S ends 0.23 Å off the site, and as nearest neighbours has 6 Rh at 2.42 to 2.95 Å. By the cell's stress and the host's bulk modulus, each atom of S would shrink the crystal by 6.9 Å³, or 35% of a mean atom's volume. For the fixed cell's strain, 0.01 eV has been taken off its energy there. This state has no moments, and no run started with one on the solute.", "On Rh the S would change the volume by +9.6 Å³, and has 2 Rh at 2.30 to 3.19 Å and 6 Te at 2.76 to 2.96 Å.", "No site between the atoms was calculated. Each cell was relaxed again after the S had been pushed 0.3 Å off its place, so that no symmetry could hold it. That lowered the cell's energy by 0.03 eV for the lone S on Te and 0.18 eV for the lone S on Rh, and the results above are for those forms. A lower form may still have been missed. Zero-point motion and the entropy of vibrations are left out.", "The remaining notes are on the crystal's structure and ground state.", "The crystal lies 54 meV per atom above another structure of this formula, one built by analogy with a form of Rh₂SnTe, in space group P2_1/c."]}, "run_times": {"this_property": ["Choice of a supercell: 4 s on 16 vCPUs (AMD EPYC).", "r²SCAN single point, 11 runs: from 29 s (4 atoms, 2,100 k-points) to 7.5 min (48 atoms, 175 k-points) on 16 vCPUs, summing to 24 min.", "r²SCAN relaxation in a fixed cell, 8 runs (48 atoms, 3×3×3 k-mesh): from 19 s (6 steps) to 2.7 min (8 steps) on 16 vCPUs, summing to 11 min.", "Together these used 9.3 vCPU-hours.", "Its runs, timed or not, include those on the perfect crystal, but not any shared ones behind its elements' energies and its competing phases."]}}